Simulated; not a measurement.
{"formula": "Cs2MnSnS4", "space_group": "Fddd", "property": "Bader charges", "method": {"name": "r²SCAN+rVV10, with Bader's analysis of the density", "program": "our DFT code", "known_error": "In our tests on over 100 crystals, our DFT code's and VASP's mean charges of an element differed by 0.01 e in the median, and by about 0.3 e at most, in perchlorates, where our DFT code's match a calculation with all the electrons."}, "notes": ["A Bader charge is not an oxidation state: in a salt it's usually smaller, and in an alloy it also counts how the atoms share the space.", "Our own script averages the atoms' charges, and gives any maximum of the density on a bond between two like atoms of a non-metal or metalloid to those atoms.", "The values leave out spin–orbit coupling.", "The remaining notes are on the crystal's structure and ground state.", "Without a U, the gap in r²SCAN+rVV10 of a compound with moments on an open d shell can be several times too narrow.", "r²SCAN+rVV10 can choose the wrong magnetic order, or give one to a crystal that really has none."], "values": {"mean_charges_e": {"Cs": 0.83, "Mn": 1.16, "Sn": 1.51, "S": -1.08}, "mean_basin_volumes_Å3": {"Cs": 39.3, "Mn": 14.2, "Sn": 17.7, "S": 36.5}}, "structure": {"origin_choice": 2, "cell": {"a": 6.132, "b": 13.853, "c": 24.158}, "sites": [["Cs", "16g", 0.125, 0.125, 0.4457], ["Mn", "8a", 0.125, 0.125, 0.125], ["Sn", "8b", 0.125, 0.125, 0.625], ["S", "32h", 0.1197, 0.2791, 0.9295]], "relaxed_in": "r²SCAN+rVV10", "starting_structure": "a calculated one from the Alexandria database"}, "ground_state": {"method": "r²SCAN+rVV10", "program": "our DFT code", "energy_above_hull_meV_per_atom": 18, "magnetic_order": "antiferromagnetic"}, "run_times": {"this_property": ["Our DFT code, r²SCAN+rVV10 single point with Bader charges (32 atoms, 48 k-points, spin-polarised): 1.9 min on 16 vCPUs (Intel Xeon)."]}}